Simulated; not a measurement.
{"formula": "Ca4H6O", "space_group": "P4_2/nmc", "property": "electric field gradients and quadrupole couplings", "method": {"name": "r²SCAN", "program": "dft", "known_error": "In our tests on 74 crystals, 83 quadrupole couplings of various elements lay typically 10% from the measured ones, and within 25% four times in five, though small ones can be far off."}, "notes": ["The gradients are for atoms at rest. Vzz is the tensor's principal value of largest size. A coupling is the size of eQVzz/h, for the isotope's tabulated quadrupole moment Q (Stone, IAEA, INDC(NDS)-0833, 2021). A site's number counts its element's sites in the structure's order.", "Our tests had no ²H. Where water or a CH₃, NH₃ or NH₄ group turns, a measured coupling is an average, and can be far smaller.", "The remaining notes are on the crystal's structure and ground state.", "The gap in r²SCAN is typically 20 to 30% too narrow, by our tests."], "caution": "Some of these results are doubtful; see the notes after them.", "values": {"sites": {"Ca": {"Vzz_1e21_V_per_m2": -4.13, "asymmetry": 0.12, "isotope": "43Ca", "quadrupole_coupling_size_MHz": 4.08, "highest_NQR_line_MHz": 0.873}, "O": {"Vzz_1e21_V_per_m2": 1.3, "asymmetry": 0.0, "Vzz_axis": "along c", "isotope": "17O", "quadrupole_coupling_size_MHz": 0.802, "highest_NQR_line_MHz": 0.241}, "H1": {"Vzz_1e21_V_per_m2": -0.021, "asymmetry": 0.91, "isotope": "2H", "quadrupole_coupling_size_MHz": 0.0014, "highest_NQR_line_MHz": 0.0014}, "H2": {"Vzz_1e21_V_per_m2": 0.129, "asymmetry": 0.64, "isotope": "2H", "quadrupole_coupling_size_MHz": 0.0089, "highest_NQR_line_MHz": 0.0081}}}, "structure": {"origin_choice": 2, "cell": {"a": 7.592, "c": 5.465}, "sites": [["Ca", "8g", 0.25, 0.005, 0.0494], ["O", "2a", 0.75, 0.25, 0.75], ["H", "4d", 0.25, 0.25, 0.3033], ["H", "8f", 0.5338, 0.4662, 0.25]], "relaxed_in": "r²SCAN", "starting_structure": "a calculated one from the Alexandria database"}, "ground_state": {"method": "r²SCAN", "program": "dft", "energy_above_hull_meV_per_atom": 33, "magnetic_order": "none"}, "notes_on_the_results": {"notes": ["By Löwdin's projections, O's p orbital along the axis of Vzz holds 1.68 electrons, and the two across it 1.69 each on average. These counts move charge from anions to cations, so they compare only between sites with like neighbours, and to about 0.03 electron. In our tests an imbalance of under 0.2 electron followed the gradient poorly.", "Where the asymmetry is near 1, Vzz's sign and axis say little."]}, "run_times": {"this_property": ["r²SCAN single point with electric field gradients (22 atoms, 175 k-points): 8 s on 4 vCPUs (AMD EPYC).", "r²SCAN single point (22 atoms, 175 k-points): 20 s on 4 vCPUs (Intel Xeon).", "Together these used 1.9 vCPU-minutes."]}}